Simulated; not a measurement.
{"formula": "La2Hf2O7", "space_group": "Fd-3m", "property": "relaxed structure and ground state", "method": {"name": "PBE", "program": "dft", "in_general": "The crystal is relaxed with density functional theory in a plane-wave PAW code, using PBE, a GGA functional, with spin. DFT starts from a learned potential's guess (PET-MAD or PET-OMat) where that lies near the starting structure, and from the starting structure too where the guess goes far. A few collinear magnetic orders are tried wherever a moment survives, and the relaxation keeps the starting symmetry unless such an order lowers it. All this is at 0 K, for perfectly ordered crystals, without zero-point energy, spin–orbit coupling, a Hubbard U or long-range dispersion forces."}, "values": {"volume_Å3_per_atom": 14.44, "density_g_per_cm3": 7.81, "formation_energy_eV_per_atom": -3.528, "band_gap_eV": 4.2, "least_direct_gap_eV": 4.27, "magnetic_order": "none"}, "structure": {"origin_choice": 2, "cell": {"a": 10.832}, "sites": [["La", "16c", 0, 0, 0], ["Hf", "16d", 0.5, 0.5, 0.5], ["O", "8a", 0.125, 0.125, 0.125], ["O", "48f", 0.4196, 0.125, 0.125]], "relaxed_in": "PBE", "starting_structure": "a calculated one from the Materials Project", "before_relaxation": {"space_group": "Fd-3m", "origin_choice": 2, "cell": {"a": 10.739}, "sites": [["La", "16c", 0, 0, 0], ["Hf", "16d", 0.5, 0.5, 0.5], ["O", "8a", 0.125, 0.125, 0.125], ["O", "48f", 0.4205, 0.125, 0.125]]}}, "notes_on_the_results": {"notes": ["Relaxed La₂Hf₂O₇: space group Fd-3m, 22 atoms in the primitive cell, 14.44 Å³ per atom, 7.81 g/cm³", "Neighbours: La has 8 O (2 at 2.35 and 6 at 2.65 Å, the nearest two 180° apart). Hf has 6 O at 2.10 Å [HfO₆ octahedron, angles 83 to 97°]. O1 has 4 La at 2.35 Å. O2 has 2 Hf at 2.10 Å (131° apart) and 2 La at 2.65 Å. The shortest La–La distance is 3.83 Å, La–Hf 3.83 Å and Hf–Hf 3.83 Å.", "Formation energy: −3.528 eV per atom, from double hcp La (space group P6_3/mmc), hcp Hf (space group P6_3/mmc) and O₂ molecules.", "Magnetism: no moments survive from a start with parallel spins.", "Band gap (PBE): 4.20 eV, indirect, from Γ to a point near k = (0.89, 0, 0). The least direct gap is 4.27 eV, at X. Here k is in the reciprocal axes of the conventional cell."]}, "run_times": {"this_calculation": ["The learned potential PET-MAD, first guess at the structure, which DFT may not use (22 atoms): 8 s on 4 vCPUs (AMD EPYC).", "PBE single point, 2 runs (22 atoms): 12 s (5×5×5 k-mesh) and 14 s (3×3×3 k-mesh, spin-polarised) on 4 vCPUs (Intel Xeon).", "PBE relaxation (22 atoms, 3×3×3 k-mesh, 6 steps): 14 s on 4 vCPUs (Intel Xeon).", "PBE single point with band energies, 3 runs (22 atoms, 3×3×3 k-mesh): from 10 s (bands at 6 k-points) to 16 s (bands at 21 k-points) on 4 vCPUs (Intel Xeon), summing to 37 s.", "Together these used 5.7 vCPU-minutes."]}}